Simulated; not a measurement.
{"formula": "SrSc4In5", "space_group": "P4/mmm", "property": "orbital make-up of the electronic states", "method": {"name": "r²SCAN, with Löwdin's projections of the states", "program": "our DFT code", "known_error": "In our tests on 61 crystals, our DFT code and VASP agreed within 0.05 eV on a centre and 1 point on a share nine times in ten, but another choice of orbitals often changes a share by 10 to 60% of itself, and typically moves a centre by 0.1 eV, or by 0.3 for an early metal's d and 0.7 for a metal's p."}, "notes": ["Our DFT code projects the states on free atoms' orbitals, made orthogonal by Löwdin's method, and our own script averages over energy, so counts and shares are approximate.", "A shell's centre is the mean energy of the middle 80% of its filled states, over all its element's atoms, and its marks are the means around their 10% and 90% points. Its count includes its share of the bonds, so a formally empty shell has one too.", "Energies are from the Fermi level, and states are counted down to −17 eV. A shell may have gaps between its marks, so its centre is a mean and needn't be a level. Weight in a distant band can pull a mark far out, and the centre too.", "Densities of states are of both spins, and are converged to about 5%, except beside narrow peaks and in dips. Those at the Fermi level are averaged over about 0.1 eV, so beside a steep edge they take in its tail.", "The rest of the states lies in shells that aren't named, such as most elements' outer s, or in no orbital, as between the atoms. Most metals' empty p shells aren't projected on, so their neighbours' counts and shares take in part of that weight.", "The empty d shell of Sr is projected on for the shares, and not for the counts.", "The d shells of Sr and Sc are wide enough to take in part of the neighbours' states, so their weight in the filled states and at the Fermi level can be too high.", "These states are calculated without spin–orbit coupling, which would split In 5p."], "structure": {"cell": {"a": 3.645, "c": 18.253}, "sites": [["Sr", "1a", 0, 0, 0], ["Sc", "2g", 0, 0, 0.2199], ["Sc", "2g", 0, 0, 0.4068], ["In", "1d", 0.5, 0.5, 0.5], ["In", "2h", 0.5, 0.5, 0.1275], ["In", "2h", 0.5, 0.5, 0.3137]], "relaxed_in": "r²SCAN", "starting_structure": "a calculated one from the Alexandria database"}, "values": {"filled_shells": {"Sc 3d": {"electrons_per_atom": 1.9, "centre_eV": -1.67, "lower_mark_eV": -5.1, "upper_mark_eV": -0.2}, "In 5s": {"electrons_per_atom": 1.3, "centre_eV": -5.89, "lower_mark_eV": -7.8, "upper_mark_eV": -2.8}, "In 5p": {"electrons_per_atom": 2.5, "centre_eV": -2.44, "lower_mark_eV": -5.9, "upper_mark_eV": -0.7}}, "states_at_the_fermi_level_per_eV_per_atom": 0.63, "mean_states_per_eV_per_atom_in_ranges_from_the_fermi_level": {"−1.5 to 0 eV": 0.54, "−0.3 to 0 eV": 0.54, "0 to 0.3 eV": 0.72, "0 to 1.5 eV": 1.12}, "shares_at_the_fermi_level_percent": {"Sc 3d": 66, "In 5p": 16, "Sr 4d": 8, "In 5s": 3, "the rest": 6}, "states_at_the_fermi_level_per_eV_per_atom_of_its_element": {"Sr 4d": 0.53, "Sc 3d": 1.03, "In 5s": 0.042, "In 5p": 0.21}}, "ground_state": {"method": "r²SCAN", "program": "our DFT code", "energy_above_hull_meV_per_atom": 54, "magnetic_order": "none"}, "notes_on_the_results": {"notes": ["Within 1.5 eV of the Fermi level the density of states, per eV and atom and averaged over about 0.1 eV, is highest (1.54) at +0.70 eV. Within 1.5 eV of the Fermi level it is lowest (0.44) at −1.10 eV."]}, "run_times": {"this_property": ["Our DFT code, r²SCAN single point with density of states, 2 runs (10 atoms, 300 k-points, 1,296-point k-mesh for the density of states): 20 to 21 s each on 16 vCPUs (AMD EPYC).", "Of these, the runs added for the analysis of the shells (methods run: r²SCAN) used 5.3 vCPU-minutes.", "Of these, the runs added for the analysis of the Fermi level (methods run: r²SCAN) used 5.6 vCPU-minutes.", "A calculation may also rest on runs that weren't added for it."]}}